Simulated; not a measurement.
{"formula": "PbTiO3", "space_group": "C2/c", "property": "doping limits", "method": {"name": "r²SCAN supercells of the charged native defects, at one k-point, corrected for their size, and set against HSE06's band edges", "program": "VASP 6.6.1, with our DFT code for the band edges and the permittivity, and pydefect 0.10.1 for the correction", "known_error": "Where two crystals' limits differed by 0.75 eV or more, the one with the lower value had reached the higher measured carrier density in 26 of 26 p-type pairs, mostly against three oxides, and 36 of 47 n-type ones, and in wide gaps the limits can be too hopeful by 0.7 eV or more."}, "notes": ["The limits are from vacancies of Pb, Ti and O; interstitial Pb, Ti and O; the antisites O on Ti, O on Pb, Ti on O, Ti on Pb, Pb on O and Pb on Ti. Net charges are in brackets, with any spin. With its electrons paired, each is taken at its usual charges, or, if it has none, at growing charges of both signs, up to one that is too great for it, and beyond 4 only as far as its ions' full charges lead. Unpaired electrons are tried where one of those states has a level for them. A listed state needn't be the defect's stable one anywhere in the gap, and at a high charge may include carriers that the host traps beside it. The supercell has 60 atoms, and its images lie 9.5 Å apart. There, at one mean-value k-point, away from Γ, VASP relaxed 125 defect structures with PBEsol, and then, with r²SCAN, each defect's best at each charge that it held. A relaxation stops, often at its first step in the second functional, once it is predicted to gain under 4 meV more in the first or 8 meV in the second, and that gain is counted. One that runs out of steps may have up to 50 meV left. The size correction (after Kumagai and Oba) uses a static permittivity of 22 to 56 by axis.", "A limit is the Fermi level at which the first of these native defects costs nothing, and says nothing of whether a dopant dissolves or is shallow.", "The remaining notes are on the crystal's structure and ground state.", "In a wide-gap oxide of Ti, V, Nb, Ta, Mo or W, the gap in r²SCAN is typically 0 to 15% below the measured edge of absorption, by our tests."], "caution": "Some of these results are doubtful; see the notes after them.", "structure": {"cell": {"a": 10.282, "b": 11.968, "c": 5.163, "beta": 88.39}, "sites": [["Pb", "8f", 0.1973, 0.1523, 0.2499], ["Ti", "4e", 0, 0.4304, 0.25], ["Ti", "4e", 0, 0.6977, 0.25], ["O", "8f", 0.0962, 0.4388, 0.9158], ["O", "8f", 0.102, 0.323, 0.4198], ["O", "8f", 0.1381, 0.2159, 0.8516]], "relaxed_in": "r²SCAN", "starting_structure": "a calculated one from the Alexandria database"}, "values": {"host_band_gap_eV": 3.85, "p_type_limit_above_valence_band_eV": null, "n_type_limit_below_conduction_band_eV": null, "growth_for_these_limits": "the best for each doping"}, "ground_state": {"method": "r²SCAN", "program": "our DFT code", "energy_above_hull_meV_per_atom": 44, "magnetic_order": "none"}, "notes_on_the_results": {"notes": ["Aligned by the mean electrostatic potential, HSE06's valence-band top lies 0.45 eV below r²SCAN's, and its conduction-band bottom 0.42 eV above r²SCAN's, whose gap is 2.99 eV with the supercell's settings. These values leave out spin–orbit coupling, which narrows the ground state's gap by 0.09 eV. HSE06 can make a gap this wide too narrow, and both limits too hopeful. In our tests the limits were up to 0.7 eV too hopeful in main-group oxides and nitrides, and the gaps fell shortest in salts, while those of titanates and a tantalate were about right. The chemical potentials are bounded by the crystal's competing phases, calculated in our DFT code with r²SCAN at 0 K, and by O₂ at 1000 K and 1 bar, with free energies from CODATA and the NIST-JANAF tables. Any lower form of its own formula is ignored. These energies put the crystal 17 meV per atom above its competing phases of other formulas, which is within the functional's error, so it is taken as level with them, which narrows the chemical potentials' range or fixes them.", "p-type limit: not settled, since the whole cell rearranged around one form of Ti on O (6+), which might pin first. The structures that did settle put it at 1.08 eV or more, counted from the valence-band top into the gap. With the Fermi level at that value, Pb on O (4+) costs nothing. This is with chemical potentials, counted from the elements at 0 K, of −1.40 eV for Pb, −7.89 eV for Ti and −1.10 eV for O, in equilibrium with O₂ gas at 1000 K and 1 bar, solid PbO from the Materials Project and solid PbTi₃O₇ from the Materials Project.", "In that growth, with the Fermi level at the valence-band top, the formation energies, in the order in which the donors would pin it, are −4.32 eV for Pb on O (4+), −2.04 eV for the O vacancy (2+), −1.84 eV for interstitial Pb (2+), −2.57 eV for interstitial Pb (3+, spin 1/2), −4.96 eV for Ti on O (6+), −3.25 eV for interstitial Ti (4+), −3.18 eV for interstitial Pb (4+), −1.92 eV for Pb on O (3+, spin 1/2), −1.16 eV for Ti on Pb (2+), −2.56 eV for Ti on O (5+, spin 1/2), −0.77 eV for interstitial Ti (3+, spin 1/2), 0.37 eV for Ti on O (4+), 2.11 eV for O on Ti (5+, spin 1/2), 1.01 eV for Pb on O (2+), 2.47 eV for O on Pb (4+), 2.60 eV for O on Ti (4+), 2.01 eV for Ti on O (3+, spin 1/2), 2.38 eV for O on Pb (3+, spin 1/2), 2.97 eV for O on Ti (3+, spin 1/2), 1.04 eV for the O vacancy (+, spin 1/2), 3.50 eV for O on Pb (2+), 1.78 eV for interstitial Pb (+, spin 1/2), 3.58 eV for O on Ti (2+), 1.83 eV for Ti on Pb (+, spin 1/2), 4.83 eV for Ti on O (2+), 3.60 eV for O on Pb (+, spin 1/2) and 4.68 eV for O on Ti (+, spin 1/2). Where a defect costs more at a greater charge, by these energies it never takes that charge with the Fermi level in the gap. Pb on O (4+) has 3 O at 2.21 to 2.34 Å, where O had 1 Ti at 1.84 Å (of which 1 Ti is now 3.51 Å away), and lies 1.3 Å off the site, and 2 Pb atoms have moved 1.3 to 1.4 Å away from the defect's site.", "n-type limit: not settled, since the atoms didn't settle around O on Ti (6−) and the whole cell rearranged around one form of Pb on Ti (2−), which might pin first. The structures that did settle put it at 0.74 eV or more, counted from the conduction-band bottom into the gap. With the Fermi level at that value, the Ti vacancy (4−) costs nothing. This is with chemical potentials, counted from the elements at 0 K, of 0.00 eV for Pb, −5.10 eV for Ti and −2.50 eV for O, in equilibrium with elemental Pb, solid PbO from the Materials Project and solid PbTi₃O₇ from the Materials Project.", "In that growth, with the Fermi level at the conduction-band bottom, the formation energies, in the order in which the acceptors would pin it, are −2.96 eV for the Ti vacancy (4−), −1.43 eV for the Pb vacancy (2−), −1.22 eV for interstitial O (2−), −0.93 eV for Pb on Ti (2−), −1.55 eV for O on Pb (4−), −0.48 eV for O on Ti (4−), −0.16 eV for Pb on O (5−, spin 1/2), −0.10 eV for the Ti vacancy (3−, spin 1/2), 0.07 eV for Pb on O (4−), 0.48 eV for O on Pb (3−, spin 1/2), 0.84 eV for Pb on O (3−, spin 1/2), 1.60 eV for O on Ti (3−, spin 1/2), 1.41 eV for O on Pb (2−), 1.59 eV for Pb on O (2−), 1.05 eV for interstitial O (−, spin 1/2), 4.55 eV for Ti on O (4−), 1.47 eV for Pb on Ti (−, spin 1/2), 4.88 eV for Ti on O (3−, spin 1/2), 4.76 eV for O on Ti (2−), 2.44 eV for Pb on O (−, spin 1/2), 5.29 eV for Ti on O (2−), 4.06 eV for O on Pb (−, spin 1/2), 5.98 eV for Ti on O (−, spin 1/2) and 6.59 eV for O on Ti (−, spin 1/2). Around the Ti vacancy (4−), its 6 nearest O (at first 1.84 to 2.10 Å away) move about 0.25 Å outwards.", "A hole or an electron in a wide orbital that is made of a band's own states is taken to move with that band's edge from r²SCAN to HSE06. The formation energies above include that change, which is 0.42 eV for interstitial Pb (+, spin 1/2).", "The remaining notes are on the crystal's structure and ground state.", "The crystal's relaxation moved far from the starting structure.", "The crystal lies 44 meV per atom above another structure of this formula, a measured one (COD 2107521) in space group P4mm."]}, "run_times": {"this_property": ["Our DFT code, r²SCAN single point (20 atoms, 30 k-points): 6 s on 4 vCPUs (AMD EPYC).", "Our DFT code, HSE06 single point with band energies (20 atoms, 16 k-points, bands at 3 k-points): 80 s on 16 vCPUs (Intel Xeon).", "Our DFT code, r²SCAN single point with band energies (20 atoms, 54 k-points, bands at 4 k-points): 16 s on 4 vCPUs (Intel Xeon).", "Our DFT code, r²SCAN DFPT Γ-point phonons, permittivity and Born charges with their ground state (20 atoms, 30 k-points, further k-points of its own for the field's response): 29 s on 16 vCPUs (AMD EPYC).", "pydefect, finite-size charge corrections, 178 runs: 1 to 3 s each on 4 vCPUs, summing to 6.1 min.", "Its runs, timed or not, include those on the perfect crystal, and any on an element, but not those behind its hull of competing phases."]}}